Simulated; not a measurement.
{"formula": "Mg2PaNpO8", "space_group": "Cmmm", "property": "spin–orbit splittings at the band edges", "method": {"name": "r²SCAN with spin–orbit coupling", "program": "dft", "known_error": "In our tests on 11 semiconductors with no atom heavier than tellurium, r²SCAN's split-off energies were typically 5% under the measured ones (in Carrier and Wei, arXiv:cond-mat/0403409), while its gaps are usually too narrow, and its spin splittings have had only one test against measurement (Sakano et al., arXiv:1205.3005)."}, "notes": ["The bands, and so the gap, were made self-consistent with spin–orbit coupling, with no atom moved.", "The crystal has an inversion, which with time reversal keeps every level twofold, so no band's spins are split.", "Coordinates of k are in the reciprocal axes of the conventional cell.", "The remaining notes are on the crystal's structure and ground state.", "Few compounds of Pa have been made, so a missing competing phase is likelier than usual.", "Where empty 5f levels set the gap, that in r²SCAN can be far narrower than a hybrid functional's, and we haven't tested it against measurement.", "With spin–orbit coupling a gap in r²SCAN is usually too narrow, so it needn't be nearer the real one than the gap without."], "values": {"r²SCAN_gap_without_the_coupling_eV": 0.64, "r²SCAN_gap_with_the_coupling_eV": 0.52, "valence_top_at": "near k = (0, 0.67, 0)", "conduction_bottom_at": "zone-boundary point k = (0, 1, 0.5)", "valence_spin_splitting_meV": 0, "valence_spin_splitting_coefficient_α_eV_Å": 0, "conduction_spin_splitting_meV": 0, "conduction_spin_splitting_coefficient_α_eV_Å": 0}, "structure": {"cell": {"a": 6.605, "b": 6.609, "c": 6.99}, "sites": [["Mg", "4k", 0, 0, 0.2409], ["Pa", "2b", 0.5, 0, 0], ["Np", "2c", 0.5, 0, 0.5], ["O", "4g", 0.1945, 0, 0], ["O", "4h", 0.211, 0, 0.5], ["O", "8n", 0, 0.3055, 0.2682]], "relaxed_in": "r²SCAN", "starting_structure": "a calculated one from the Alexandria database"}, "ground_state": {"method": "r²SCAN", "program": "dft", "energy_above_hull_meV_per_atom": 58, "magnetic_order": "none"}, "notes_on_the_results": {"notes": ["Without the coupling, the conduction edge at the zone-boundary point k = (0, 1, 0) has three levels within 992 meV. With it, the second pair of levels there lies 908 meV higher than the first, and the third 1.20 eV higher. The closest fit to one threefold level has a split-off energy of 596 meV. That doesn't count as a value, since they may be unrelated f levels of Np or Pa.", "Without the coupling, the valence edge isn't a threefold level that lies clear of the other bands, so it gets no split-off energy."]}, "run_times": {"this_property": ["r²SCAN+SOC single point with band energies (12 atoms, 96 k-points, with a search for the band edges over many further k-points): 2.0 min on 16 vCPUs (Intel Xeon)."]}}